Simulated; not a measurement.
{"formula": "Ba3Al(BO3)3", "space_group": "R-3", "property": "point defect", "of": {"defect": "Si on Al's site", "site": ["Al", "3b", 0, 0, 0.5]}, "method": {"name": "HSE06 supercell at one k-point, with the atoms held where r²SCAN left them after a search in PBEsol, and corrected for its size", "program": "VASP 6.6.1, with our DFT code for the band gap and the permittivities, and pydefect 0.10.1 for the correction"}, "notes": ["Charges from +1 to −1 were calculated, in a supercell of 128 atoms whose images lie 12.6 Å apart. There, at one mean-value k-point, away from Γ, VASP relaxed twelve defect structures with PBEsol, and then, with r²SCAN, the best at each charge that the defect held. A relaxation stops, often at its first step in the second functional, once it is predicted to gain under 4 meV more in the first or 8 meV in the second, and that gain is counted. One that runs out of steps may have up to 50 meV left. The size correction (after Kumagai and Oba) uses a static permittivity of 10.1 to 10.5 by axis. Of two sites it is on the one that is lowest at a charge of +1, by 0.21 eV in PBEsol. Its other charges were started only there, and on another site its levels may differ.", "Only the nearest neighbours are listed, so longer bonds may be left out.", "The remaining notes are on the crystal's structure and ground state.", "The gap in r²SCAN is typically 20 to 30% too narrow, by our tests."], "caution": "Some of these results are doubtful; see the notes after them.", "structure": {"cell": {"a": 12.593, "c": 9.005}, "sites": [["Ba", "18f", 0.0377, 0.4717, 0.3012], ["Al", "3a", 0, 0, 0], ["Al", "3b", 0, 0, 0.5], ["B", "18f", 0.051, 0.173, 0.2333], ["O", "18f", 0.0153, 0.2562, 0.1935], ["O", "18f", 0.0268, 0.8914, 0.1315], ["O", "18f", 0.044, 0.1422, 0.3821]], "relaxed_in": "r²SCAN", "starting_structure": "a guess, made by putting other elements into another crystal's structure, and relaxing or resizing it with learned potentials"}, "values": {"host_band_gap_eV": 6.34, "stable_charges": null, "transition_levels": [{"charges": "+1/-1", "above_valence_band_eV": null, "below_conduction_band_eV": null}]}, "ground_state": {"method": "r²SCAN", "program": "our DFT code", "energy_above_hull_meV_per_atom": 2, "magnetic_order": "none"}, "notes_on_the_results": {"notes": ["VASP then ran HSE06 on three of the defect's structures and on the perfect cell, with the atoms held. Those are the states that were stable in r²SCAN or might become so, and the hybrid hasn't tested any other charge. The valence-band top is the perfect cell's highest level, moved by r²SCAN's step from its k-point to the true top, and the gap of 6.3 eV is HSE06's by our DFT code.", "As the Fermi level rises through the gap, the defect's charge seems to go from +1 to −1. (+1/−1) isn't settled: at a charge of 0, the study in r²SCAN, with self-interaction taken out, traps its electron, and the hybrid binds it less than that study does, and by under 0.6 eV if at all, on a structure from that study. Whatever that state's energy, the charges +1 and −1 cross 5.47 eV above the valence-band top and 0.87 eV below the conduction-band bottom, so the donor level is at least that deep. The charge of −1 may not be stable at all, since the state at a charge of 0 may lie lower.", "Counting from the valence-band top, the study from r²SCAN's energies, in the same gap, has (+1/0) at 5.15 eV; (0/−1) unsettled at 5.92 eV. That study's energy at a charge of 0 isn't plain r²SCAN's, whose self-interaction tends to spread a carrier. The trapped electron's energy is taken from its orbital, as calculated in the same structure without that carrier. Not all of that study's levels are settled.", "At a charge of +1, it has 6 O at 1.80 Å, where Al had 6 O at 1.91 Å. At a charge of −1, it has 3 O at 1.77 Å, where Al had 6 O at 1.91 Å (of which 3 O are now 2.91 Å away), and lies 0.3 Å off the site, and 3 O atoms have moved 1.0 Å away from the defect's site.", "With self-interaction taken out, the study in r²SCAN traps an electron 1.19 eV from the conduction-band bottom, at a charge of 0. Methods can differ by half an eV or more on such a carrier, even on one structure.", "These further numbers aren't settled. A state at a charge of 0 isn't counted, since a carrier is bound less than in r²SCAN with its self-interaction taken out. If it is counted, then by HSE06's own states, at +1, 0 and −1, the metastable (+1/0) lies 0.60 eV below the conduction-band bottom.", "HSE06 often makes so wide a gap too narrow, by a few tenths of an eV or, in the widest, by over 2 eV, so levels may lie further from one edge or both than is given, and one just inside the true gap may be missed."], "on_the_method": {"known_error": "Twenty donors' levels were 0.13 eV from measured ones on average, but the eight deeper than 0.1 eV were 0.3 off and the worst 1.2."}}, "run_times": {"this_property": ["Our DFT code, r²SCAN single point (32 atoms, 3×3×3 k-mesh): 16 s on 4 vCPUs (AMD EPYC).", "Our DFT code, HSE06 single point with band energies (32 atoms, 3×3×3 k-mesh, bands at 1 k-point): 84 s on 16 vCPUs (AMD EPYC).", "Our DFT code, r²SCAN single point with band energies (32 atoms, 54 k-points, bands at 4 k-points): 10 s on 16 vCPUs (AMD EPYC).", "Our DFT code, r²SCAN DFPT Γ-point phonons, permittivity and Born charges with their ground state (32 atoms, 3×3×3 k-mesh, further k-points of its own for the field's response): 43 s on 16 vCPUs (AMD EPYC).", "pydefect, finite-size charge corrections, 18 runs: 2 to 4 s each on 4 vCPUs, summing to 43 s.", "Its runs, timed or not, include those on the perfect crystal, and the semilocal search for the defect's structures."]}}